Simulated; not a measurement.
{"formula": "MgPd4Pt4", "space_group": "I4/mmm", "property": "orbital make-up of the electronic states", "method": {"name": "r²SCAN, with Löwdin's projections of the states", "program": "our DFT code", "known_error": "In our tests on 61 crystals, our DFT code and VASP agreed within 0.05 eV on a centre and 1 point on a share nine times in ten, but another choice of orbitals often changes a share by 10 to 60% of itself, and typically moves a centre by 0.1 eV, or by 0.3 for an early metal's d and 0.7 for a metal's p."}, "notes": ["Our DFT code projects the states on free atoms' orbitals, made orthogonal by Löwdin's method, and our own script averages over energy, so counts and shares are approximate.", "A shell's centre is the mean energy of the middle 80% of its filled states, over all its element's atoms, and its marks are the means around their 10% and 90% points. Its count includes its share of the bonds, so a formally empty shell has one too.", "Energies are from the Fermi level, and states are counted down to −12 eV. A shell may have gaps between its marks, so its centre is a mean and needn't be a level. Weight in a distant band can pull a mark far out, and the centre too.", "Densities of states are of both spins, and are converged to about 5%, except beside narrow peaks and in dips. Those at the Fermi level are averaged over about 0.1 eV, so beside a steep edge they take in its tail.", "The rest of the states lies in shells that aren't named, such as most elements' outer s, or in no orbital, as between the atoms. Most metals' empty p shells aren't projected on, so their neighbours' counts and shares take in part of that weight.", "These states are calculated without spin–orbit coupling, which would split Pt 5d."], "values": {"filled_shells": {"Pd 4d": {"electrons_per_atom": 9.3, "centre_eV": -2.76, "lower_mark_eV": -5.0, "upper_mark_eV": -0.7}, "Pt 5d": {"electrons_per_atom": 9.0, "centre_eV": -3.06, "lower_mark_eV": -5.5, "upper_mark_eV": -0.6}}, "states_at_the_fermi_level_per_eV_per_atom": 1.06, "mean_states_per_eV_per_atom_in_ranges_from_the_fermi_level": {"−1.5 to 0 eV": 1.41, "−0.3 to 0 eV": 1.08, "0 to 0.3 eV": 0.84, "0 to 1.5 eV": 0.44}, "shares_at_the_fermi_level_percent": {"Pt 5d": 50, "Pd 4d": 42, "the rest": 8}, "states_at_the_fermi_level_per_eV_per_atom_of_its_element": {"Pd 4d": 1.0, "Pt 5d": 1.2}}, "structure": {"cell": {"a": 8.411, "c": 3.838}, "sites": [["Mg", "2a", 0, 0, 0], ["Pd", "8h", 0.3345, 0.3345, 0], ["Pt", "8i", 0.3324, 0, 0]], "relaxed_in": "r²SCAN", "starting_structure": "a calculated one from the Alexandria database"}, "ground_state": {"method": "r²SCAN", "program": "our DFT code", "energy_above_hull_meV_per_atom": 25, "magnetic_order": "none"}, "notes_on_the_results": {"notes": ["Within 1.5 eV of the Fermi level the density of states, per eV and atom and averaged over about 0.1 eV, is highest (2.10) at −0.75 eV. Within 1.5 eV of the Fermi level it is lowest (0.24) at +1.45 eV."]}, "run_times": {"this_property": ["Our DFT code, r²SCAN single point with density of states (9 atoms, 10×10×10 k-mesh, 19×19×19 k-mesh for the density of states): 38 s on 16 vCPUs (AMD EPYC)."]}}